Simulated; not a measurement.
{"subject": "Diffusion of one Al adatom on Nb(110)", "series": ["Adatoms on Nb(110), in which the adatom changes", "Al adatoms on metals' bcc (110) faces, in which the substrate's metal changes"], "substrate": "The cell has Nb₆₄ and one adatom, in 11.41 × 11.41 Å at 109°, and is 22.5 Å high. It was cut from the bcc crystal (a = 3.294 Å in r²SCAN+rVV10), with close-packed rows along x, and its lowest 32 atoms are held. The clean slab was relaxed in each semilocal method, also from one random shake, which found nothing lower by over 0.02 eV. No other reconstruction was tried, whatever the real face does.", "method": {"r²SCAN+rVV10": "Plane-wave PAW in the DFT code, with a cutoff of 450 eV (the middle of a smooth one), 3 × 3 k-points centred on Γ, Gaussian smearing of 0.15 eV extrapolated to zero, and a dipole correction. Sites and saddles were run without spin, unless a test of each found a lower magnetic state. Each site and saddle is converged to 0.03 eV/Å on DFT's own forces, and each saddle's DFT curvature along its path is negative or nearly zero, unless a doubt says otherwise. Forces had an SCF tolerance of 1e-6 eV an atom, which is looser than the default. Each energy had the default, and the program's search for lower electronic states.", "PBEsol": "Converged in the same way at its own lattice constant (-0.7%), with a cutoff of 420 eV. Its points began at r²SCAN+rVV10's, and it had no search of its own for other sites or paths.", "RPBE": "Converged in the same way at its own lattice constant (+1.1%), with a cutoff of 420 eV. Its points began at r²SCAN+rVV10's, and it had no search of its own for other sites or paths.", "search": "The learned potential PET-MAD-S v1.6.0 and then PET-OMAD-S v1.0.0, corrected to this case's 16 r²SCAN+rVV10 points, proposed the structures. From 6 unlike places it found 1 site and traced 2 paths between sites, and 2 exchanges with one surface atom, of which DFT followed the lowest if it came within about 0.6 eV of the hops. Every energy here is DFT's, but which sites a saddle joins, and the stability of each point in other directions, rest on that corrected potential. An exchange that DFT didn't follow can still end far below the adatom's lowest site.", "left_out": "The energies have no zero-point or thermal part, and no spin–orbit coupling. The cell is neutral, and the surface has no defects but those named."}, "known_errors": ["Against 87 measured barriers on flat faces, mostly of metals, r²SCAN+rVV10's median error is 26% (0.08 eV), more often too high than too low, which misses our mark of 20%. Between cases that share an adatom or a substrate and differ by over 0.1 eV, it has the right order in 169 of 186 pairs, with a mean error of 47% of the mean difference. The measurements have errors too, and those of different laboratories sometimes differ severalfold. On the 67 that all three have, the median errors are 25% in r²SCAN+rVV10, 26% in PBEsol and 19% in RPBE.", "Against 26 measured adsorption energies of metal atoms, nearly all on metals, r²SCAN+rVV10's median error is 26% (0.53 eV; always guessing the measured median gives 15%), and it binds too strongly in 21. That misses our mark of 10%.", "A harder search from other starts, begun on another potential, was made for 24 random cases of this sort. It changed none of 31 barriers by over 0.03 eV, and 2 more had a value in only one of the searches. Rearranged structures are only met by chance, and it met one over 0.1 eV below the usual search's lowest in 1 of those cases. In one its lowest site was 1.6 eV (20%) higher.", "In 15 random cases on flat metals, two more layers with a finer k-mesh and more vacuum changed barriers by a mean of 0.01 eV (2% of their mean size) and at most 0.03 eV, and adsorption energies by a mean of 0.04 eV (1% or less of their mean size) and at most 0.14 eV. In 1 case the larger cell gave no barrier. In one more the two cells' lowest sites were unlike structures, 2.8 eV apart.", "In 11 random cases on flat metals, a wider cell changed barriers by a mean of 0.01 eV (3% of their mean size) and at most 0.07 eV, and adsorption energies by a mean of 0.04 eV (1% of their mean size) and at most 0.11 eV. In one more the two cells' lowest sites were unlike structures, 1.1 eV apart."], "meanings": "An adsorption energy is from the clean slab and the free atom, and is negative where the atom binds. A barrier for hopping is the highest saddle on the lowest route that was found from the adatom's lowest site to a copy of it, less that site's energy. A structure counts as rearranged, and not as a site, if an atom of the slab has left its place, or if the adatom lies over 2 Å below where it would touch the slab from above (by covalent radii).", "energies_eV": {"barrier for hopping, in the easiest direction": {"r²SCAN+rVV10": 0.288, "PBEsol": 0.3, "RPBE": 0.274}, "adsorption energy": {"r²SCAN+rVV10": -3.697, "PBEsol": -3.69, "RPBE": -3.073}}, "agreement_between_methods": ["The barrier for hopping spans 0.026 eV among these 3 methods, or 9% of their mean size.", "The adsorption energy spans 0.624 eV among these 3 methods, or 18% of their mean size.", "They agree on the sign of each energy that more than one of them gives."], "rates_per_second": {"about": "At 25, 100, 250 and 400 °C, for crossing one copy of that saddle from the site that its barrier counts from, by transition-state theory with no tunnelling or recrossing. Every method takes r²SCAN+rVV10's prefactors, which treat the adatom alone, on a held slab, as a quantum harmonic oscillator. The prefactors haven't been checked against measurements, and an error of 0.1 eV in a barrier changes a rate 49-fold at 25 °C and 5.6-fold at 400 °C.", "hopping, in the easiest direction": {"prefactor": "3.9e12, 3.9e12, 3.9e12, 3.8e12 (from vibrations of 3.1, 6.0 and 7.8 THz at the site, and 4.8 and 7.7 THz across the saddle)", "r²SCAN+rVV10": "5.3e7, 5.0e8, 6.5e9, 2.7e10", "PBEsol": "3.3e7, 3.5e8, 5.0e9, 2.2e10", "RPBE": "9.2e7, 7.7e8, 8.8e9, 3.4e10", "fastest_over_slowest": "2.8, 2.2, 1.8, 1.6"}}, "routes_in_r²SCAN+rVV10": {"barrier for hopping, in the easiest direction": "Routes of this height span the whole plane. On the corrected potential one of them has 1 move, of 2.9 Å, and advances by (2.9, 0.0) Å."}, "sites_and_saddles_in_r²SCAN+rVV10": {"lowest site": {"place": "a long bridge (the lattice's own site)", "nearest_neighbours_A": "2 Nb at 2.62, 1 Nb at 2.97, 1 Nb at 2.98", "height_over_the_clean_slab's_outermost_atom_A": 1.9, "most_displaced_atom_of_the_slab": "Nb, by 0.12 Å", "adatom's_Bader_charge_e": 0.04, "adatom's_Hirshfeld_moment_muB": 0.0, "change_in_the_work_function_eV": -0.12, "atoms_around_the_adatom_A": "Al 0.00 0.00 0.00; Nb -1.01 -1.43 -1.94; Nb 1.01 1.43 -1.94; Nb 1.92 -1.36 -1.82; Nb -1.92 1.36 -1.82; Nb 0.00 0.00 -4.10"}, "saddle of the hop": {"energy_over_the_lowest_site_eV": 0.288, "place": "a short bridge", "nearest_neighbours_A": "1 Nb at 2.62, 1 Nb at 2.63", "height_over_the_clean_slab's_outermost_atom_A": 2.01, "most_displaced_atom_of_the_slab": "Nb, by 0.18 Å", "adatom's_Bader_charge_e": -0.01, "adatom's_Hirshfeld_moment_muB": 0.0, "change_in_the_work_function_eV": -0.16, "adatom's_rough_share_of_the_motion_along_the_path": 0.96, "atoms_around_the_adatom_A": "Al 0.00 0.00 0.00; Nb -0.58 1.47 -2.10; Nb 0.58 -1.47 -2.10; Nb -2.29 -1.30 -1.91; Nb 2.30 1.29 -1.91; Nb -3.38 1.37 -1.98; Nb 3.39 -1.37 -1.98"}}, "clean_surface": {"work_function_eV": {"r²SCAN+rVV10": 4.67, "PBEsol": 4.6, "RPBE": 4.35}, "top_layer's_d_band_centre_from_the_Fermi_level_eV": {"r²SCAN+rVV10": {"Nb": 0.98}}}, "free_atom": {"moment_muB": {"r²SCAN+rVV10": 1.0, "PBEsol": 1.0, "RPBE": 1.0}}, "run_times": ["r²SCAN+rVV10 relaxation of a bulk metal in the DFT code (1 atoms): 10 s on 8 vCPUs (AMD EPYC).", "r²SCAN+rVV10 relaxation of a clean slab (64 atoms): 424 s on 16 vCPUs (AMD EPYC).", "search for sites and paths on the learned potential PET-MAD-S v1.6.0 (65 atoms): 156 s on 8 vCPUs (Intel Xeon).", "r²SCAN+rVV10 single points that steer the search in the DFT code, 3 runs (65 atoms): 10 to 16 s each on one H100.", "search for sites and paths on the learned potential PET-OMAD-S v1.0.0, corrected to the DFT points so far, 3 runs (65 atoms): 101 to 235 s each on 8 vCPUs (AMD EPYC, Intel Xeon).", "r²SCAN+rVV10 points that settle a minimum, and its search for lower states, in the DFT code (65 atoms): 50 s on one H100.", "r²SCAN+rVV10 points that settle a saddle, and its search for lower states, in the DFT code (65 atoms): 49 s on one H100.", "r²SCAN+rVV10 single point of a clean slab, with the search for lower states, in the DFT code (64 atoms): 1,320 s on 16 vCPUs (Intel Xeon).", "r²SCAN+rVV10 states of a free atom in the DFT code (1 atoms): 222 s on 8 vCPUs (AMD EPYC).", "r²SCAN+rVV10 single points for the adatom's vibrations in the DFT code, 2 runs (65 atoms): 28 to 29 s each on one H100.", "PBEsol relaxation of a bulk metal in the DFT code (1 atoms): 8 s on 8 vCPUs (AMD EPYC).", "PBEsol relaxation of a clean slab, 2 runs (64 atoms): 22 to 318 s each on 16 vCPUs (AMD EPYC).", "PBEsol single point of a clean slab, with the search for lower states, in the DFT code (64 atoms): 333 s on 16 vCPUs (AMD EPYC).", "PBEsol states of a free atom in the DFT code (1 atoms): 65 s on 8 vCPUs (AMD EPYC).", "PBEsol points that settle a minimum, and its search for lower states, in the DFT code (65 atoms): 23 s on one H100.", "PBEsol points that settle a saddle, and its search for lower states, in the DFT code (65 atoms): 33 s on one H100.", "RPBE relaxation of a bulk metal in the DFT code (1 atoms): 8 s on 8 vCPUs (AMD EPYC).", "RPBE relaxation of a clean slab, 2 runs (64 atoms): 37 to 348 s each on 16 vCPUs (AMD EPYC).", "RPBE single point of a clean slab, with the search for lower states, in the DFT code (64 atoms): 356 s on 16 vCPUs (AMD EPYC).", "RPBE states of a free atom in the DFT code (1 atoms): 41 s on 8 vCPUs (AMD EPYC).", "RPBE points that settle a minimum, and its search for lower states, in the DFT code (65 atoms): 27 s on one H100.", "RPBE points that settle a saddle, and its search for lower states, in the DFT code (65 atoms): 32 s on one H100."]}